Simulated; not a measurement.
{"formula": "Mg4W2O9", "space_group": "C2/c", "property": "electric field gradients and quadrupole couplings", "method": {"name": "r²SCAN+U (U = 3 eV on W)", "program": "dft", "known_error": "In our tests on 74 crystals, none a known magnet or with a U, 83 quadrupole couplings lay typically 10% from the measured ones, but small ones can be far off, and in four salts with nearly degenerate d orbitals Fe's Mössbauer splittings were mostly 1.6 to 3 times too large."}, "notes": ["The gradients are for atoms at rest. Vzz is the tensor's principal value of largest size. A coupling is the size of eQVzz/h, for the isotope's tabulated quadrupole moment Q (Stone, IAEA, INDC(NDS)-0833, 2021). A site's number counts its element's sites in the structure's order.", "Spin–orbit coupling is left out, which can move the gradients at and beside W. In our tests it moved some heavy elements' by next to nothing, and Bi's in Bi₂Se₃ by over half.", "We haven't compared a gradient at W with measurement, so the known error doesn't cover it.", "The gradients are those of the magnetic state, whose order, uneven filling of the orbitals or slight distortion can give a site a gradient or an asymmetry that the structure's symmetry forbids. Where it makes a site's atoms differ, the largest is given. An NQR line leaves out the hyperfine field of that order, which would split it.", "The remaining notes are on the crystal's structure and ground state.", "The gap in r²SCAN+U may be too narrow, but a U on Mo or W can also open a gap in a crystal that is really a metal.", "The magnetic orders were compared without spin–orbit coupling, which is strong on W, and can change which is lowest.", "r²SCAN+U can choose the wrong magnetic order, or give one to a crystal that really has none.", "A U can give moments to a compound with one d electron that really has none, as it does the metal SrVO₃, and VO₂, whose ions really pair."], "caution": "Some of these results are doubtful; see the notes after them.", "values": {"sites": {"Mg1": {"Vzz_1e21_V_per_m2": 0.59, "asymmetry": 0.65, "Vzz_axis": "at 56° to its shortest bond (to O)", "isotope": "25Mg", "quadrupole_coupling_size_MHz": 2.84, "highest_NQR_line_MHz": 0.796}, "Mg2": {"Vzz_1e21_V_per_m2": -1.47, "asymmetry": 0.34, "Vzz_axis": "towards a neighbouring O", "isotope": "25Mg", "quadrupole_coupling_size_MHz": 7.07, "highest_NQR_line_MHz": 2.07}, "W": {"Vzz_1e21_V_per_m2": 20.4, "asymmetry": 0.25}, "O1": {"Vzz_1e21_V_per_m2": -4.04, "asymmetry": 0.39, "isotope": "17O", "quadrupole_coupling_size_MHz": 2.5, "highest_NQR_line_MHz": 0.73}, "O2": {"Vzz_1e21_V_per_m2": -1.98, "asymmetry": 0.62, "isotope": "17O", "quadrupole_coupling_size_MHz": 1.23, "highest_NQR_line_MHz": 0.346}, "O3": {"Vzz_1e21_V_per_m2": -4.35, "asymmetry": 0.22, "isotope": "17O", "quadrupole_coupling_size_MHz": 2.69, "highest_NQR_line_MHz": 0.801}, "O4": {"Vzz_1e21_V_per_m2": -4.91, "asymmetry": 0.72, "isotope": "17O", "quadrupole_coupling_size_MHz": 3.04, "highest_NQR_line_MHz": 0.843}, "O5": {"Vzz_1e21_V_per_m2": -3.93, "asymmetry": 0.92, "isotope": "17O", "quadrupole_coupling_size_MHz": 2.43, "highest_NQR_line_MHz": 0.652}}}, "structure": {"cell": {"a": 8.996, "b": 5.123, "c": 13.932, "beta": 90.87}, "sites": [["Mg", "8f", 0.1694, 0.0043, 0.3109], ["Mg", "8f", 0.1724, 0.0027, 0.5177], ["W", "8f", 0.0031, 0.493, 0.6444], ["O", "4e", 0, 0.2174, 0.25], ["O", "8f", 0.0119, 0.1749, 0.9137], ["O", "8f", 0.1481, 0.3564, 0.751], ["O", "8f", 0.1549, 0.301, 0.4165], ["O", "8f", 0.1741, 0.3466, 0.0857]], "relaxed_in": "r²SCAN+U (U = 3 eV on W)", "starting_structure": "a calculated one from the Alexandria database"}, "ground_state": {"method": "r²SCAN+U", "program": "dft", "energy_above_hull_meV_per_atom": 64, "magnetic_order": "ferromagnetic", "kind_of_order_is_decided_in_this_method": false}, "notes_on_the_results": {"notes": ["Where the asymmetry is near 1, Vzz's sign and axis say little.", "The remaining notes are on the crystal's structure and ground state.", "The lowest calculated mixture of competing phases rests on the fitted energy of W, with which that metal's compounds are usually off by 0.1 eV for each of its atoms, and seldom by over 0.3. Alloys and other metal-rich compounds of W are left out in r²SCAN+U, and one of them might lower the mixture.", "The magnetic order is undecided, since the lowest states are too close to rank with confidence.", "The gap depends on the order: in r²SCAN+U and on the same k-points, another state, with opposed spins and no net moment, has a gap that is 0.08 eV wider.", "The electrons with a U may settle in several states, and this is the lowest that a search found in this cell.", "A U works against bonds between atoms of Mo or W, and favours moments in their place: in our tests with r²SCAN, it removed the pairs of MoO₂'s measured structure, and took the real La₂Mo₂O₇ from 9 to 67 meV per atom above the hull. Here such atoms have moments and lie near enough to bond, so those moments, the structure and any gap may be false, and the crystal may seem more stable than it is."]}, "run_times": {"this_property": ["r²SCAN+U single point with electric field gradients (30 atoms, 144 k-points, spin-polarised): 56 s on 16 vCPUs (AMD EPYC)."]}}